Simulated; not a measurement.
{"formula": "SrAgPdF6", "space_group": "P-31c", "property": "electric field gradients and quadrupole couplings", "method": {"name": "r²SCAN", "program": "dft", "known_error": "In our tests on 74 crystals, none a known magnet or with a U, 83 quadrupole couplings lay typically 10% from the measured ones, but small ones can be far off, and in four salts with nearly degenerate d orbitals Fe's Mössbauer splittings were mostly 1.6 to 3 times too large."}, "notes": ["The gradients are for atoms at rest. Vzz is the tensor's principal value of largest size. A coupling is the size of eQVzz/h, for the isotope's tabulated quadrupole moment Q (Stone, IAEA, INDC(NDS)-0833, 2021).", "The gradients are those of the magnetic state, whose order, uneven filling of the orbitals or slight distortion can give a site a gradient or an asymmetry that the structure's symmetry forbids. Where it makes a site's atoms differ, the largest is given. An NQR line leaves out the hyperfine field of that order, which would split it.", "The remaining notes are on the crystal's structure and ground state.", "Without a U, r²SCAN can turn an insulating oxide or halide with moments into a metal.", "r²SCAN can give a metal moments that are too large, or that the real one lacks, and can choose the wrong order."], "caution": "Some of these results are doubtful; see the notes after them.", "values": {"sites": {"Ag": {"Vzz_1e21_V_per_m2": 2.41, "asymmetry": 0.0}, "Sr": {"Vzz_1e21_V_per_m2": 7.56, "asymmetry": 0.0, "Vzz_axis": "along c", "isotope": "87Sr", "quadrupole_coupling_size_MHz": 55.7, "highest_NQR_line_MHz": 9.29}, "Pd": {"Vzz_1e21_V_per_m2": null}, "F": {"Vzz_1e21_V_per_m2": 13.9, "asymmetry": 0.26}}}, "structure": {"cell": {"a": 6.029, "c": 8.562}, "sites": [["Ag", "2b", 0, 0, 0], ["Sr", "2c", "1/3", "2/3", 0.25], ["Pd", "2d", "2/3", "1/3", 0.25], ["F", "12i", 0.0478, 0.3693, 0.6233]], "relaxed_in": "r²SCAN", "starting_structure": "a calculated one from the Alexandria database"}, "ground_state": {"method": "r²SCAN", "program": "dft", "energy_above_hull_meV_per_atom": 98, "magnetic_order": "ferromagnetic"}, "notes_on_the_results": {"notes": ["In 10²¹ V/m², Vzz comes out as −1.86 (asymmetry 0.00) at Pd. That isn't given as a value, since it's what is left of large parts that cancel, on which our codes have disagreed.", "At Ag and F, a coarser mesh of k-points may change the gradient by up to a quarter, or by 0.04 × 10²¹ V/m² where it is small.", "The remaining notes are on the crystal's structure and ground state.", "The Pd ions lie on a symmetry axis and, by a rough count from the net moment, may have their d level partly filled. Uniform strains that split it led to no clearly lower state, but no run started from a Jahn–Teller distortion that alternates from ion to ion. So r²SCAN could have missed a gap that needs such a distortion, or an order of the orbitals or charges."]}, "run_times": {"this_property": ["r²SCAN single point with electric field gradients, 2 runs (18 atoms, spin-polarised): 32 s (384 k-points) and 49 s (648 k-points) on 16 vCPUs (AMD EPYC)."]}}